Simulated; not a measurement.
{"fragment": "CH2CHCH(CH2)O", "formula": "C4H6O", "face": "Ir(111)", "about": "Part of a network of reactions for the thermal atomic layer deposition of Ir on itself. The slab was cut from the crystal at rev-vdW-DF2's lattice (a = 3.859 Å), and is 11.1 Å thick, with its lowest 67% of atoms held. In rev-vdW-DF2's tests of this slab with Cl, CO and an adatom, a finer k-mesh than the energies' moved an energy of adsorption by up to 0.02 eV (1.0%), a wider cell (where the site was the same) by 0.05 eV (2.3%), and more held layers by 0.06 eV (2.9%), where the percentages are of those energies' mean size.", "method": "Plane-wave PAW DFT. rev-vdW-DF2 made the structures and vibrations, from starts that learned potentials proposed, and r²SCAN+rVV10, optB88-vdW and RPBE are single points on those structures. optB88-vdW is close kin to rev-vdW-DF2, so their agreement shows little, and RPBE has no dispersion, so it binds large fragments too weakly. A star marks what is adsorbed. Each fragment is alone in its cell on a clean face, where a film that grows is crowded and rough. Energies are electronic, with no zero-point energy unless they say so. The slab is Ir96, with its lowest 64 atoms held, in a cell of 1.03 nm² by 27.5 Å, with a dipole correction. Its k-mesh is 2×2 shifted for structures and 3×3 shifted for energies, which are extrapolated from a Gaussian smearing of 0.2 eV. Each energy had a search for lower electronic states. rev-vdW-DF2's also tested for a magnet, and the other methods have spin only where it found one. Free molecules and solids were relaxed in rev-vdW-DF2 too, in cells and meshes of their own, and each method has one cutoff for them and the slab. Atoms count as bonded within 1.22 times the sum of their covalent radii plus 0.1 Å, and hollows of different stacking aren't told apart. Wavenumbers are with the slab held still, so by the reduced mass the stretch of a bond to one of its atoms is too low, by up to about half where that atom is much the lighter.", "search": "The learned potential PET-MAD relaxed 112 starts, which were made by docking it at random sites. It then tried 96 changes to the lowest. Another learned potential relaxed 144 more starts. DFT relaxed 3 of the proposed structures.", "known_errors": ["Against 9 binding energies of H, O and small molecules on Ru, Rh and Ir, derived from measurements, the mean absolute error was 0.33 eV (29% of the mean size) in rev-vdW-DF2, 0.49 (43%) in r²SCAN+rVV10, 0.33 (29%) in optB88-vdW and 0.29 (25%) in RPBE. In rev-vdW-DF2, all of them were too strong. RPBE's error is mostly that of NH₃ and two alkanes, which it binds too weakly or not at all. In rev-vdW-DF2, 7 differences between them of over 0.2 eV (0.61 on average) were 25% off, and 100% had the right sign. So rev-vdW-DF2 missed our pass mark (0.2 eV and 25%, with differences under 50% off and 85% right in sign). Trends between faces are barely tested. No measured case had a halogen, a precursor or a large ligand, or was on Mo or a compound.", "A random 75 early fragments were searched again, about three times as hard and from another seed. In rev-vdW-DF2 that found a state over 0.1 eV lower (3% of a mean formation energy) in 6 of them, by at most 0.8 eV. The larger ones among them had had about 50 to 65 starts on PET-MAD, where later ones have 112."], "first_starts_that_became_something_else_on_PET-MAD": {"CH2CHC(CH2)O* + H*": 21, "CH2CHCH2CHO*": 8, "cyclo[CH(CHCH2)CH2O]*": 3, "CH2CHCHO* + CH2*": 2, "others": 10}, "formation_energy_eV": {"reaction": "4 CH4(g) + H2O(g) → CH2CHCH(CH2)O* + 6 H2(g)", "rev-vdW-DF2": 3.19, "r²SCAN+rVV10": 3.42, "optB88-vdW": 3.19, "RPBE": 5.27, "range": "2.08 eV, 55% of their mean size (0.23 eV without RPBE)", "signs": "agree"}, "in_rev-vdW-DF2": {"bonded": "C to 1 Ir (×3); O to 1 Ir", "bonds_to_the_slab_Å": {"C1–Ir(s)": [2.15], "C4–Ir(s)": [2.14], "C8–Ir(s)": [2.12], "O11–Ir(s)": [1.97]}, "own_bonds_Å": {"C1–C4": 1.5, "C4–C6": 1.53, "C6–C8": 1.53, "C6–O11": 1.42}, "bader_charge_e": -0.57, "bader_charges_e": {"C1": -0.12, "C4": -0.1, "C6": 0.51, "C8": -0.12, "O11": -0.9}, "work_function_eV": {"clean": 5.75, "with_it": 5.17}, "d_band_centre_of_the_bonded_atoms_when_clean_eV": -2.13, "largest_move_of_a_slab_atom_Å": 0.11, "wavenumbers_cm-1": "138 152 170 286 376 416 454 489 518 540 652 714 726 818 898 926 980 1006 1034 1068 1086 1111 1219 1241 1260 1372 1378 2810 2936 2945 2959 2990 3020", "poses_and_their_eV_above_it_on_the_structures_mesh": [["C to 1 Ir (×3); O to 1 Ir", 0.0], ["C to 1 Ir (×3); O to 1 Ir", 0.12]], "structure_Å": "C1 0.00 0.00 2.14; H2 -0.34 0.92 2.64; H3 0.98 -0.32 2.52; C4 -1.02 -1.10 2.12; H5 -0.71 -2.01 2.67; C6 -2.42 -0.63 2.55; H7 -2.41 -0.48 3.66; C8 -3.54 -1.60 2.20; H9 -3.31 -2.61 2.59; H10 -4.49 -1.26 2.64; O11 -2.67 0.65 2.01; Ir(s) 0.28 0.65 0.10; Ir(s) -1.09 -1.70 0.07; Ir(s) -3.84 -1.71 0.10; Ir(s) -2.51 0.72 0.05"}, "run_times": ["a search for a fragment's poses with the learned potential PET-MAD (107 atoms): 729 s on 16 vCPUs (Intel Xeon).", "relaxations with a learned potential, and not DFT (107 atoms): 19 s on one shared H100.", "rev-vdW-DF2 relaxation of a slab, 4 runs (96 to 107 atoms): 58 to 237 s each on 16 vCPUs (AMD EPYC, Intel Xeon).", "rev-vdW-DF2 single point on a slab, with a search for lower electronic states, 3 runs (96 to 107 atoms): 30 to 939 s each on 16 vCPUs (AMD EPYC, Intel Xeon).", "r²SCAN+rVV10 single point on a slab, with a search for lower electronic states, 2 runs (96 to 107 atoms): 206 to 811 s each on 16 vCPUs (AMD EPYC, Intel Xeon).", "optB88-vdW single point on a slab, with a search for lower electronic states, 2 runs (96 to 107 atoms): 52 to 131 s each on 16 vCPUs (AMD EPYC).", "RPBE single point on a slab, with a search for lower electronic states, 2 runs (96 to 107 atoms): 39 to 93 s each on 16 vCPUs (AMD EPYC).", "rev-vdW-DF2 force constants of an adsorbate by finite differences in the DFT code, 2 runs (107 atoms): 803 to 4,154 s each on 16 vCPUs (AMD EPYC, Intel Xeon)."]}